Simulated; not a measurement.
{"formula": "Cr5Rh6Ge", "space_group": "Immm", "property": "Bader charges", "method": {"name": "r²SCAN, with Bader's analysis of the density", "program": "our DFT code", "known_error": "In our tests on over 100 crystals, our DFT code's and VASP's mean charges of an element differed by 0.01 e in the median, and by about 0.3 e at most, in perchlorates, where our DFT code's match a calculation with all the electrons."}, "notes": ["Sites are numbered by element in the order of the structure's list, and are given only where an element's atoms differ by 0.05 e or more.", "A Bader charge is not an oxidation state: in a salt it's usually smaller, and in an alloy it also counts how the atoms share the space.", "Our own script averages the atoms' charges, and gives any maximum of the density on a bond between two like atoms of a non-metal or metalloid to those atoms.", "Electrons between the atoms, as in an electride, count as an atom's unless the density has a maximum there.", "The remaining notes are on the crystal's structure and ground state.", "r²SCAN can give a metal moments that are too large, or that the real one lacks, and can choose the wrong order.", "r²SCAN's large moments on Cr made several metals' volumes over 5% too large in our tests."], "structure": {"cell": {"a": 3.961, "b": 6.999, "c": 11.794}, "sites": [["Cr", "2a", 0, 0, 0], ["Cr", "4i", 0, 0, 0.3156], ["Cr", "4j", 0.5, 0, 0.1534], ["Rh", "4h", 0, 0.2223, 0.5], ["Rh", "8l", 0, 0.2641, 0.1667], ["Ge", "2d", 0.5, 0, 0.5]], "relaxed_in": "r²SCAN", "starting_structure": "a calculated one from the Alexandria database"}, "values": {"mean_charges_e": {"Cr": 0.85, "Rh": -0.76, "Ge": 0.31}, "charges_of_unlike_sites_e": {"Cr1": 0.79, "Cr2": 0.91, "Cr3": 0.83}, "mean_basin_volumes_Å3": {"Cr": 10.3, "Rh": 16.6, "Ge": 12.2}}, "ground_state": {"method": "r²SCAN", "program": "our DFT code", "energy_above_hull_meV_per_atom": 0, "magnetic_order": "antiferromagnetic"}, "run_times": {"this_property": ["Our DFT code, r²SCAN single point with Bader charges (24 atoms, 270 k-points, spin-polarised): 41 s on 16 vCPUs (AMD EPYC)."]}}